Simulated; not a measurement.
{"formula": "PdCu5Au6", "space_group": "Immm", "property": "relaxed structure and formation energy", "method": {"name": "r²SCAN", "program": "our DFT code", "known_error": "On alloys and other crystals with few anions or none in our tests, it missed measured formation enthalpies by 0.05 eV per atom and volumes by 1.5% on average. Its competing phases and elements may have used any of our builds. Put on one zero, their energies agreed within 0.13 meV per atom in nine of ten, but about one magnetic run in fifty ended in another state."}, "notes": ["A learned potential took the relaxation's first steps, and DFT finished it. No distortion of lower symmetry was looked for, except any that an order of spins or orbitals brings, so the crystal may be unstable against one.", "The values with spin–orbit coupling rest on a further run, with no atom moved. All the others leave it out. In our tests on six compounds, our DFT code and VASP differed by 0.01 eV per atom on average in the coupling's effect on the formation energy.", "The hull is built from a list of measured and predicted phases of these elements, in the same method. Most of those were relaxed by a learned potential and then loosely by DFT, which in a few left the potential's cell as it was.", "In our tests the cohesive energies of 22 transition metals missed by 0.4 eV per atom on average, and a compound carries its elements' errors in proportion.", "The states at the Fermi level are averaged over about 0.1 eV.", "A label such as Cu1 counts that element's sites, in the structure's order.", "The formation energy is relative to fcc Pd (ferromagnetic in r²SCAN, unlike the real metal; the moments lower that metal by about 10 meV per Pd atom), fcc Cu and fcc Au.", "Our list of phases has no other structure of this formula, so none was compared."], "values": {"formation_energy_eV_per_atom": -0.075, "energy_above_hull_meV_per_atom": 6, "cohesive_energy_eV_per_atom": 3.75, "band_gap_eV": 0.0, "states_at_fermi_level_per_eV_per_atom": 0.28, "unenhanced_sommerfeld_coefficient_mJ_per_K2_per_mol_of_atoms": 0.66, "density_g_per_cm3": 14.99, "volume_Å3_per_atom": 14.83, "magnetic_order": "none", "formation_energy_with_spin_orbit_eV_per_atom": -0.087, "band_gap_with_spin_orbit_eV": 0.0, "states_at_fermi_level_with_spin_orbit_per_eV_per_atom": 0.29, "dimensions_of_bonding": 3, "is_polar": false, "nearest_neighbours_Å": {"Cu–Au": 2.65, "Pd–Au": 2.78}, "neighbours": {"Pd": "8 Au (4 at 2.78 and 4 at 2.80 Å) and 4 Cu at 2.80 Å [cuboctahedron]", "Cu1": "8 Au (4 at 2.65 and 4 at 2.68 Å) and 4 Cu at 2.91 Å [cuboctahedron]", "Cu2": "8 Au (4 at 2.68 and 4 at 2.69 Å) and 4 Cu (2 at 2.86 and 2 at 2.91 Å) [cuboctahedron]", "Cu3": "8 Au (2 at 2.70, 2 at 2.73 and 4 at 2.78 Å), 2 Pd at 2.80 Å and 2 Cu at 2.86 Å [cuboctahedron]", "Au1": "6 Cu (2 at 2.65, 2 at 2.69 and 2 at 2.73 Å), 2 Pd at 2.80 Å and 4 Au at 2.87 Å [cuboctahedron]", "Au2": "7 Cu at 2.68 to 2.78 Å, 1 Pd at 2.78 Å and 4 Au (2 at 2.82 and 2 at 2.87 Å) [cuboctahedron]"}, "lowest_mixture_of_other_formulas": [{"formula": "CuAu2", "space_group": "I4/mmm", "share_of_atoms": 0.5, "formation_energy_eV_per_atom": -0.046, "structure_is_from": "Alexandria"}, {"formula": "PdCu3Au2", "space_group": "P4/nmm", "share_of_atoms": 0.5, "formation_energy_eV_per_atom": -0.115, "structure_is_from": "our own calculations"}], "energy_above_that_mixture_meV_per_atom": 6}, "structure": {"cell": {"a": 4.056, "b": 7.277, "c": 12.054}, "sites": [["Pd", "2a", 0, 0, 0], ["Cu", "2d", 0.5, 0, 0.5], ["Cu", "4i", 0, 0, 0.3273], ["Cu", "4j", 0.5, 0, 0.1602], ["Au", "4h", 0, 0.2343, 0.5], ["Au", "8l", 0, 0.2601, 0.1689]], "relaxed_in": "r²SCAN", "before_relaxation": {"source": "a calculated one from the Alexandria database", "space_group": "Immm", "cell": {"a": 4.076, "b": 7.462, "c": 12.134}, "sites": [["Pd", "2a", 0, 0, 0], ["Cu", "2d", 0.5, 0, 0.5], ["Cu", "4i", 0, 0, 0.3275], ["Cu", "4j", 0.5, 0, 0.1612], ["Au", "4h", 0, 0.2354, 0.5], ["Au", "8l", 0, 0.2591, 0.1686]]}}, "notes_on_the_results": {"notes": ["The relaxed crystal is itself among the listed phases, one from Alexandria.", "No lower state came from starting with parallel spins."]}, "run_times": {"relaxation_and_ground_state": ["The learned potential PET-MAD, first guess at the structure, which DFT may not use (12 atoms): 13 s on 4 vCPUs (Intel Xeon).", "Our DFT code, r²SCAN single point, 4 runs (12 atoms): from 12 s (189 k-points, light settings) to 24 s (189 k-points, spin-polarised, light settings) on 4 vCPUs (AMD EPYC), summing to 75 s.", "Our DFT code, r²SCAN single point (12 atoms, 540 k-points): 12 s on 16 vCPUs (AMD EPYC).", "Our DFT code, r²SCAN relaxation, 2 runs (12 atoms): 12 s (189 k-points, 6 steps) and 24 s (540 k-points, 5 steps) on 16 vCPUs (AMD EPYC).", "Our DFT code, r²SCAN single point with band energies (12 atoms, 240 k-points, bands at 192 k-points): 20 s on 16 vCPUs (AMD EPYC).", "Our DFT code, r²SCAN single point with density of states (12 atoms, 135 k-points, 1,080-point k-mesh for the density of states): 12 s on 16 vCPUs (AMD EPYC).", "Our DFT code, r²SCAN+SOC single point with density of states (12 atoms, 135 k-points, 1,080-point k-mesh for the density of states): 51 s on 16 vCPUs (AMD EPYC).", "Together these used 41 vCPU-minutes."]}}